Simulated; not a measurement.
{"formula": "Au5Bi6", "space_group": "C2/m", "property": "plasma frequency and Fermi velocity", "method": {"name": "r²SCAN+rVV10", "program": "The DFT code and BoltzTraP2 26.3.1", "known_error": "In our tests on 28 metals, its plasma frequencies missed the measured ones by 13% in the median and were mostly too high, most of all in the magnets Fe and FeSn, at 1.7 and 2.6 times the measured."}, "notes": ["BoltzTraP2 interpolated the bands from 4891 irreducible k-points. The sums over the Fermi surface are at 300 K, without spin–orbit coupling. The plasma frequency is Drude's, unscreened. All electrons are taken to have one mean free path λ, which isn't calculated. Correlations that make electrons heavier are left out."], "structure": {"cell": {"a": 6.572, "b": 10.587, "c": 8.27, "beta": 106.09}, "sites": [["Au", "2a", 0, 0, 0], ["Au", "4g", 0, 0.2751, 0], ["Au", "4h", 0, 0.1315, 0.5], ["Bi", "4i", 0.2942, 0, 0.8008], ["Bi", "8j", 0.2131, 0.3416, 0.7114]], "relaxed_in": "r²SCAN+rVV10", "starting_structure": "a calculated one from the Alexandria database"}, "values": {"plasma_frequency_eV": 5.19, "rms_fermi_velocity_1e5_m_per_s": 8.06, "resistivity_times_mean_free_path_1e-16_ohm_m2": 15.8, "lowest_plasma_frequency_eV": 4.64, "highest_plasma_frequency_eV": 5.48, "resistivity_times_mean_free_path_along_best_axis_1e-16_ohm_m2": 14.1, "resistivity_times_mean_free_path_along_worst_axis_1e-16_ohm_m2": 19.1}, "ground_state": {"method": "r²SCAN+rVV10", "program": "dft", "energy_above_hull_meV_per_atom": 50, "magnetic_order": "none"}, "notes_on_the_results": {"notes": ["The plasma frequency is 5.48 eV along b, 5.39 at 11° from a and 4.64 at 11° from the normal to the ab plane, with a root mean square of 5.19. On their own k-mesh, these sums have 0.40 states per eV and atom at the Fermi level.", "The resistivity times λ is 14.1 × 10⁻¹⁶ Ω m² along b, 15.0 at 9° from a and 19.1 at 9° from the normal to the ab plane, with a harmonic mean of 15.8."]}, "run_times": {"this_property": ["r²SCAN+rVV10 single point with band energies, 14 runs (11 atoms, 160 k-points): from 11 s (bands at 88 k-points) to 76 s (bands at 978 k-points) on 16 vCPUs, summing to 9.1 min.", "BoltzTraP2, band interpolation and Boltzmann transport, 4 runs (11 atoms): from 6 s (5 bands, 88 irreducible k-points) to 21 s (6 bands, 1,692 irreducible k-points) on 4 vCPUs (AMD EPYC), summing to 47 s.", "BoltzTraP2, band interpolation and Boltzmann transport (11 atoms, 6 bands, 4,891 irreducible k-points): 65 s on 32 vCPUs (AMD EPYC).", "Together these used 3.1 vCPU-hours."]}}